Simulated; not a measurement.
{"formula": "CrMoN2", "space_group": "P6_3/mmc", "property": "magnetic moments under pressure", "method": {"name": "r²SCAN, from cells of slightly less and more volume with the shape and atoms relaxed, at 0 K", "program": "dft", "known_error": "In our tests of r²SCAN on three strongly magnetic metals, the net moment's fall with pressure was within 12% of the measured one in two of them, but three times too small in YFe₂, and in 29 crystals whose d ln m/d ln V was 1 or more, another meta-GGA found no magnetic order in half, and typically differed by a factor of two in the rest."}, "notes": ["The remaining notes are on the crystal's structure and ground state.", "r²SCAN can give a metal moments that are too large, or that the real one lacks, and can choose the wrong order."], "caution": "The crystal's structure or ground state is in some doubt; see the notes after the results.", "structure": {"cell": {"a": 2.864, "c": 10.723}, "sites": [["Cr", "2a", 0, 0, 0], ["Mo", "2b", 0, 0, 0.25], ["N", "4f", "1/3", "2/3", 0.1223]], "relaxed_in": "r²SCAN", "starting_structure": "a guess, made by putting other elements into another crystal's structure, and relaxing or resizing it with learned potentials"}, "values": {"log_moment_slope_with_log_volume": 1.72, "hydrostatic_bulk_modulus_GPa": 275}, "ground_state": {"method": "r²SCAN", "program": "dft", "energy_above_hull_meV_per_atom": 66, "magnetic_order": "antiferromagnetic"}, "notes_on_the_results": {"notes": ["With 2% less and more volume (steps of 0.02 in ln V), and the shape and atoms relaxed, in the same magnetic order, the pressure changes by +5.80 and −5.20 GPa, which is a bulk modulus of 275 GPa. Each 1% of volume changes a by 0.35% and c by 0.31%.", "The integral of the spin density's size, which is 0.78 μB per atom, changes by −3.41% when squeezed and by +3.48% when stretched, so d ln m/d ln V is 1.72.", "The remaining notes are on the crystal's structure and ground state.", "In its magnetic order, a distortion shifts atoms by up to 0.06 Å, which is averaged out in the structure that is given."]}, "run_times": {"this_property": ["r²SCAN relaxation in a fixed cell, 6 runs (32 atoms, 320 k-points, spin-polarised): from 80 s (4 steps) to 2.1 min (6 steps) on 16 vCPUs (AMD EPYC), summing to 10 min."]}}